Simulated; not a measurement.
{"formula": "Fe3Ni5", "space_group": "Cmmm", "property": "optical response and colour of a metal", "method": {"name": "r²SCAN", "program": "dft", "known_error": "In our tests on 21 metals, its reflectance near 633 nm missed the measured one by 4 percentage points in the median, but by 19 to 28 in copper, TiN and AuAl₂, and in an earlier test by 38 in VN."}, "notes": ["The spectrum is that of independent particles, without local fields or spin–orbit coupling. The free electrons' damping isn't calculated, but taken as 0.1 eV. The transitions between bands are smeared by 0.1 eV, and their lifetimes, which would smooth peaks and dips, are left out.", "A reflectance is a flat surface's at normal incidence, and the colour is that of its mirror reflection in daylight. They and ε are means over polarisations. The film is free-standing and has that mean ε, and the sunlight is AM1.5G. The sphere is far smaller than the wavelength, and a value for a range is a mean over photon energy.", "These are the figures of the magnetic order that is given, and can change much with that order. The plasma energy and colour can be far off if the moments are false.", "The lowest plasmon is taken as the first energy at which ε₁ rises through zero with an ε₂ under 2, or under 5 if that zero is sharp. The strongest peak of energy loss can lie far higher. Over 8 eV ε₁ often grazes zero, so the plasmon can be many eV wide, and another zero could have counted. Its energy hasn't been tested against measurement.", "The remaining notes are on the crystal's structure and ground state.", "r²SCAN puts the magnetic metals Cr, Fe and Co too low in energy beside many of their compounds, so one that has been made can seem unstable, most of all where that element is among its competing phases.", "r²SCAN can give a metal moments that are too large, or that the real one lacks, and can choose the wrong order."], "values": {"unscreened_plasma_energy_of_free_electrons_eV": 6.58, "least_unscreened_plasma_energy_over_polarisations_eV": 6.51, "polarisation_of_plasmon_and_onset": "none, as they are those of the mean ε", "lowest_plasmon_eV": 11.64, "interband_onset_eV": null, "reflectance_percent": {"450 nm": 62, "550 nm": 64, "633 nm": 64, "650 nm": 64}, "permittivity_at_633_nm": {"ε1": -6.9, "ε2": 28}, "interband_ε2": {"0.5 eV": 32, "0.75 eV": 32, "1 eV": 26, "1.25 eV": 27, "1.5 eV": 31, "2 eV": 27, "3 eV": 16, "5 eV": 5.0}, "plasmonic_quality_−ε1/ε2_at_633_nm": 0.25, "colour_CIELAB": {"L*": 84, "a*": -1, "b*": 2, "C*": 2}, "sunlight_absorbed_by_an_opaque_piece_percent": 33, "daylight_through_a_10_nm_film_percent": 17, "width_of_hyperbolic_range_eV": 0.0, "absorption_of_a_small_sphere_in_water_um2_per_um3": {"400 to 700 nm": 13, "700 to 1350 nm": 4.4}, "mean_interband_ε2_from_800_to_2500_nm": 29}, "structure": {"cell": {"a": 7.062, "b": 7.113, "c": 3.51}, "sites": [["Fe", "2a", 0, 0, 0], ["Fe", "4j", 0, 0.2541, 0.5], ["Ni", "2b", 0.5, 0, 0], ["Ni", "4e", 0.25, 0.25, 0], ["Ni", "4h", 0.2502, 0, 0.5]], "relaxed_in": "r²SCAN", "starting_structure": "a calculated one from the Alexandria database"}, "ground_state": {"method": "r²SCAN", "program": "dft", "energy_above_hull_meV_per_atom": 13, "magnetic_order": "ferromagnetic"}, "notes_on_the_results": {"notes": ["The free electrons' plasma energy is 6.58 eV (6.6 along a, 6.5 along b and 6.6 along c). With the transitions between bands, the lowest plasmon lies at 11.64 eV, where the mean ε₁ rises through zero and ε₂, with the free electrons' part, is 1.9.", "Up to 8 eV, the mean ε₂ of the transitions between bands has a local peak of 31 at 1.6 eV. It is already over 1 at 0.3 eV, the lowest energy that is looked at, so no onset is given. A clear window, in which it stays under 1 just above the plasmon, is looked for only where the plasmon lies under 5 eV.", "The absorption of a small sphere of it in water has no strong, clear peak between 0.5 and 5 eV, but rises to 106 μm² per μm³ by 5 eV. The sphere's plasmon needs ε₁ near −3.5 and a small ε₂.", "From 1.34 eV to 1.53 eV, ε₁ is negative for one polarisation and positive for another. But to count as hyperbolic it has to be larger in size than ε₂ in both, and no such range is 0.05 eV wide. Within that stretch it comes nearest at 1.40 eV, where ε is 2.2 + 29i along a, −5.2 + 31i along b and −7.7 + 33i along c."]}, "run_times": {"this_property": ["r²SCAN single point with independent-particle optics (8 atoms, 1,008 k-points, 70 empty bands, spin-polarised): 74 min on 16 vCPUs (AMD EPYC)."]}}